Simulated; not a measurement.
{"step": "Al(CH3)3* + RhCl(CO)2* → Al(CH3)3Cl* + Rh(CO)2*", "face": "Rh(111)", "about": "Part of a network of reactions for the thermal atomic layer deposition of Rh on itself. The slab was cut from the crystal at rev-vdW-DF2's lattice (a = 3.811 Å), and is 6.6 Å thick, with its lowest 50% of atoms held. In rev-vdW-DF2's tests of this slab with Cl, CO and an adatom, a finer k-mesh than the energies' moved an energy of adsorption by up to 0.01 eV (0.6%), a wider cell (where the site was the same) by 0.04 eV (2.1%), and more held layers by 0.06 eV (3.0%), where the percentages are of those energies' mean size. The clean slab has no moment in rev-vdW-DF2, but r²SCAN+rVV10 has a magnetic state that is 3 meV an atom lower, which isn't used.", "method": "Plane-wave PAW DFT in our DFT code. rev-vdW-DF2 made the structures and vibrations, from starts that learned potentials proposed, and r²SCAN+rVV10, optB88-vdW and RPBE are single points on those structures. optB88-vdW is close kin to rev-vdW-DF2, so their agreement shows little, and RPBE has no dispersion, so it binds large fragments too weakly. A star marks what is adsorbed. Each fragment is alone in its cell on a clean face, where a film that grows is crowded and rough. Energies are electronic, with no zero-point energy unless they say so. The slab is Rh100, with its lowest 50 atoms held, in a cell of 1.57 nm² by 25 Å, with a dipole correction. Its k-mesh is 2×2 shifted for structures and 3×3 for energies, which are extrapolated from a Gaussian smearing of 0.2 eV. Each energy had a search for lower electronic states. rev-vdW-DF2's also tested for a magnet, and the other methods have spin only where it found one. Wavenumbers are with the slab held still, so by the reduced mass the stretch of a bond to one of its atoms is too low, by up to about half where that atom is much the lighter. Reactants and products are each at their lowest found, and apart, from runs that aren't among those timed here. For a metal complex that any cycle doses, a whole silane, H2, O2, O3 and N2O, that is only among the forms in which it lands from the gas. Atoms count as bonded within 1.22 times the sum of their covalent radii plus 0.1 Å, and hollows of different stacking aren't told apart.", "search": "The learned potential PET-MAD began 36 scans and 80 guesses with the bonds half made, and refined the lowest. Another learned potential climbed from 32 copies of the lowest tops. DFT tried 3 of the lowest paths, and a lower one may exist. Moves between sites and conformers are taken to be faster than the step. One calculator jumped between all these structures, which is the likely cause of any warning on its trajectory's energy.", "known_errors": ["Against 15 barriers of small molecules on Ru, Rh, Ir and NiAl, derived from measurements (three are those of functionals that match molecular beams, one of them RPBE), the mean absolute error was 0.41 eV (46% of the mean size) in rev-vdW-DF2, 0.50 (55%) in r²SCAN+rVV10, 0.35 (39%) in optB88-vdW and 0.16 (18%) in RPBE. On average rev-vdW-DF2 put the 7 from the gas 0.56 eV (77%) too low, the 5 splittings on the surface 0.29 eV (31%) too low and the 3 recombinations 0.28 eV (22%) too high. In rev-vdW-DF2, 29 differences between them of over 0.2 eV (0.87 on average) were 58% off, and 86% had the right sign. So rev-vdW-DF2 missed our pass mark (0.2 eV and 25%, with differences under 50% off and 85% right in sign). RPBE met it. Trends between faces are barely tested. No measured case had a halogen, a precursor or a large ligand, or was on Mo or a silicide.", "In all 26 whole reactions that were checked against tabulated enthalpies (of metal halides, carbonyls and RuO₄), all four methods put the way from the gaseous precursor to the film too far uphill, by a mean 1.6 to 1.9 eV a molecule (47% to 57% of the mean size). Their spread doesn't show this error, and how it's shared among the steps is unknown.", "A random 162 steps were searched again on PET-MAD alone, about three times as hard and from another seed. In rev-vdW-DF2 its top was over 0.1 eV lower (about 14% of a typical barrier) in 24, and that much higher in 11. Only 10 of the lower ones were converged saddles that lead to the products, and those were at most 0.5 eV lower.", "As a test of the program alone, VASP made r²SCAN+rVV10 single points on the same structures for 1099 steps of smaller fragments without spin. Its barriers differed from our DFT code's by a mean 0.004 eV (0.6% of their mean size), and by at most 0.03."], "outcome": "On the lowest proposed path DFT couldn't converge this step's saddle, so the barrier is only an estimate, which may be too high or too low. The top is no stationary point: DFT relaxed it with its reacting coordinates held where PET-MAD's path was highest, and with springs on any other bond within the adsorbate that was about to part. Its distances from the slab were held too, as a first relaxation slid away from that point or was otherwise unsound. ", "reaction_energy_eV": {"rev-vdW-DF2": 1.08, "r²SCAN+rVV10": 1.25, "optB88-vdW": 0.98, "RPBE": 0.71, "range": "0.54 eV, 54% of their mean size (0.27 eV without RPBE)", "signs": "agree"}, "in_rev-vdW-DF2": {"apart": {"Al(CH3)3*": "Al to 3 Rh; C to 1 Rh (×2)", "RhCl(CO)2*": "Rh to 3 Rh; C to 1 Rh (×2); Cl to 2 Rh", "Al(CH3)3Cl*": "C to 1 Rh; Cl to 1 Rh", "Rh(CO)2*": "Rh to 3 Rh; C to 1 Rh; C to 3 Rh"}, "at_the_top": {"bonds_to_the_slab_Å": {"Al1–Rh(s)": [2.43, 2.44, 2.84], "C6–Rh(s)": [2.12, 2.52], "H8–Rh(s)": [1.91], "C10–Rh(s)": [2.12, 2.28], "H12–Rh(s)": [1.77], "Rh14–Rh(s)": [2.52, 2.66, 2.75], "C15–Rh(s)": [1.98], "Cl19–Rh(s)": [2.5]}, "own_bonds_Å": {"Al1–C2": 1.9, "Al1–C6": 2.43, "C6–H8": 1.16, "Al1–C10": 2.46, "C10–H12": 1.21, "Rh14–C15": 1.98, "C15–O16": 1.18, "Rh14–C17": 1.86, "C17–O18": 1.16, "Al1–Cl19": 2.28}, "bader_charge_e": 0.23, "bader_charges_e": {"Al1": 2.21, "C2": -0.69, "C6": -0.32, "C10": -0.34, "Rh14": 0.27, "C15": 0.83, "O16": -1.09, "C17": 0.95, "O18": -1.1, "Cl19": -0.66}, "work_function_eV": {"clean": 5.42, "with_it": 5.23}, "d_band_centre_of_the_bonded_atoms_when_clean_eV": -1.77, "largest_move_of_a_slab_atom_Å": 0.18, "structure_Å": "Al1 0.00 0.00 2.10; C2 0.05 0.70 3.87; H3 -0.67 0.17 4.52; H4 1.03 0.58 4.35; H5 -0.20 1.77 3.93; C6 -2.38 0.49 1.99; H7 -2.27 -0.40 2.64; H8 -3.53 0.51 1.91; H9 -2.20 1.41 2.56; C10 1.85 1.60 1.87; H11 2.39 0.96 2.59; H12 2.70 2.45 1.84; H13 1.06 2.16 2.38; Rh14 -3.76 -2.97 2.14; C15 -5.55 -2.11 2.13; O16 -6.33 -1.85 2.98; C17 -4.15 -4.30 3.39; O18 -4.46 -5.18 4.07; Cl19 -0.25 -2.24 2.47; Rh(s) 0.05 -1.92 0.01; Rh(s) -1.35 0.46 0.13; Rh(s) 1.40 0.44 0.15; Rh(s) -3.99 0.47 0.06; Rh(s) 2.74 2.73 0.09; Rh(s) -4.00 -4.29 0.00; Rh(s) -5.36 -1.90 0.18; Rh(s) -2.66 -1.92 -0.04"}}, "notes": ["Whatever has over nine atoms other than H is in a wider cell than the rest. Each energy is taken against its own cell's clean slab.", "In rev-vdW-DF2, r²SCAN+rVV10, optB88-vdW the top lies below the reactants or the products, so the barrier is only the rise to the higher of those."], "doubts": ["Some of these results are doubtful; see the notes after them."], "notes_on_the_results": {"doubts": ["Al(CH3)3Cl* has a pose 1.26 eV lower in rev-vdW-DF2 that counts as broken, though its Al–C distance is only 2.71 Å, so its energy depends on where a bond is taken to end.", "Rh(CO)2* has a ligand that touches its Rh only by another atom than the usual C, which is 2.59 Å away."]}, "run_times": ["a search for a fragment's poses with the learned potential PET-MAD (113 atoms): 1,827 s on 16 vCPUs (AMD EPYC).", "a search for a step's saddles with the learned potential PET-MAD (119 atoms): 6,456 s on 16 vCPUs (AMD EPYC).", "rev-vdW-DF2 search for a saddle and its ends in our DFT code, with the learned potential PET-MAD choosing the steps (119 atoms): 2,796 s on 16 vCPUs (AMD EPYC).", "rev-vdW-DF2 relaxation of a slab in our DFT code (100 atoms): 59 s on 16 vCPUs (AMD EPYC).", "rev-vdW-DF2 single point on a slab in our DFT code, with a search for lower electronic states, 3 runs (100 to 119 atoms): 37 to 1,056 s each on 16 vCPUs (AMD EPYC).", "r²SCAN+rVV10 single point on a slab in our DFT code, with a search for lower electronic states, 2 runs (100 to 119 atoms): 352 to 488 s each on 16 vCPUs (AMD EPYC).", "optB88-vdW single point on a slab in our DFT code, with a search for lower electronic states, 2 runs (100 to 119 atoms): 75 to 152 s each on 16 vCPUs (AMD EPYC).", "RPBE single point on a slab in our DFT code, with a search for lower electronic states, 2 runs (100 to 119 atoms): 57 to 262 s each on 16 vCPUs (AMD EPYC, Intel Xeon).", "searches for saddles and their ends with a learned potential, and not DFT (119 atoms): 20 s on one shared H100.", "rev-vdW-DF2 relaxation of a held top in our DFT code, with the learned potential PET-MAD choosing the steps (119 atoms): 490 s on 16 vCPUs (Intel Xeon).", "rev-vdW-DF2 force constants of an adsorbate by finite differences in our DFT code, 4 runs (119 atoms): 1,065 to 3,616 s each on 16 vCPUs (AMD EPYC, Intel Xeon)."]}